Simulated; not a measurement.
{"formula": "TiCu4In", "space_group": "F-43m", "property": "plasma frequency and Fermi velocity", "method": {"name": "r²SCAN", "program": "The DFT code and BoltzTraP2 26.3.1", "known_error": "In our tests on 28 metals, its plasma frequencies missed the measured ones by 13% in the median and were mostly too high, most of all in the magnets Fe and FeSn, at 1.7 and 2.6 times the measured."}, "notes": ["BoltzTraP2 interpolated the bands from 399 irreducible k-points. The sums over the Fermi surface are at 300 K, without spin–orbit coupling, averaged over magnetic domains. The plasma frequency is Drude's, unscreened. All electrons are taken to have one mean free path λ, which isn't calculated. Correlations that make electrons heavier are left out.", "These are the figures of the magnetic order that is given, and can change much with that order.", "The remaining notes are on the crystal's structure and ground state.", "r²SCAN can give a metal moments that are too large, or that the real one lacks, and can choose the wrong order."], "values": {"plasma_frequency_eV": 1.87, "rms_fermi_velocity_1e5_m_per_s": 1.75, "resistivity_times_mean_free_path_1e-16_ohm_m2": 27.9}, "structure": {"cell": {"a": 6.923}, "sites": [["Ti", "4a", 0, 0, 0], ["Cu", "16e", 0.6254, 0.6254, 0.6254], ["In", "4c", 0.25, 0.25, 0.25]], "relaxed_in": "r²SCAN", "starting_structure": "a calculated one from the Alexandria database"}, "ground_state": {"method": "r²SCAN", "program": "dft", "energy_above_hull_meV_per_atom": 20, "magnetic_order": "antiferromagnetic"}, "notes_on_the_results": {"notes": ["On their own k-mesh, these sums have 0.60 states per eV and atom at the Fermi level."]}, "run_times": {"this_property": ["r²SCAN single point with band energies, 11 runs (24 atoms, 432 k-points, spin-polarised): from 59 s (bands at 30 k-points) to 2.9 min (bands at 199 k-points) on 16 vCPUs (AMD EPYC), summing to 25 min.", "BoltzTraP2, band interpolation and Boltzmann transport, 4 runs (24 atoms, 18 bands): from 4 s (30 irreducible k-points) to 7 s (399 irreducible k-points) on 4 vCPUs (AMD EPYC), summing to 20 s.", "Together these used 6.6 vCPU-hours."]}}